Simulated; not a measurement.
{"formula": "LiSr2Al(CN2)4", "space_group": "C2/c", "property": "electric field gradients and quadrupole couplings", "method": {"name": "r²SCAN", "program": "dft", "known_error": "In our tests on 74 crystals, 83 quadrupole couplings of various elements lay typically 10% from the measured ones, and within 25% four times in five, though small ones can be far off."}, "notes": ["The gradients are for atoms at rest. Vzz is the tensor's principal value of largest size. A coupling is the size of eQVzz/h, for the isotope's tabulated quadrupole moment Q (Stone, IAEA, INDC(NDS)-0833, 2021). A site's number counts its element's sites in the structure's order.", "The remaining notes are on the crystal's structure and ground state.", "The gap in r²SCAN is typically 20 to 30% too narrow, by our tests."], "caution": "Some of these results are doubtful; see the notes after them.", "values": {"sites": {"Li": {"Vzz_1e21_V_per_m2": 0.095, "asymmetry": 0.13, "isotope": "7Li", "quadrupole_coupling_size_MHz": 0.092, "highest_NQR_line_MHz": 0.046}, "Sr1": {"Vzz_1e21_V_per_m2": -6.83, "asymmetry": 0.73, "isotope": "87Sr", "quadrupole_coupling_size_MHz": 50.3, "highest_NQR_line_MHz": 8.01}, "Sr2": {"Vzz_1e21_V_per_m2": -6.61, "asymmetry": 0.89, "isotope": "87Sr", "quadrupole_coupling_size_MHz": 48.7, "highest_NQR_line_MHz": 7.58}, "Al": {"Vzz_1e21_V_per_m2": 0.53, "asymmetry": 0.95, "Vzz_axis": "at 35° to its shortest bond (to N)", "isotope": "27Al", "quadrupole_coupling_size_MHz": 1.87, "highest_NQR_line_MHz": 0.499}, "C1": {"Vzz_1e21_V_per_m2": -4.13, "asymmetry": 0.11}, "C2": {"Vzz_1e21_V_per_m2": -4.12, "asymmetry": 0.2}, "N1": {"Vzz_1e21_V_per_m2": 3.71, "asymmetry": 0.04, "isotope": "14N", "quadrupole_coupling_size_MHz": 1.84, "highest_NQR_line_MHz": 1.39}, "N2": {"Vzz_1e21_V_per_m2": -0.35, "asymmetry": 0.26, "isotope": "14N", "quadrupole_coupling_size_MHz": 0.171, "highest_NQR_line_MHz": 0.14}, "N3": {"Vzz_1e21_V_per_m2": 3.32, "asymmetry": 0.2, "isotope": "14N", "quadrupole_coupling_size_MHz": 1.64, "highest_NQR_line_MHz": 1.31}, "N4": {"Vzz_1e21_V_per_m2": 0.5, "asymmetry": 0.09, "isotope": "14N", "quadrupole_coupling_size_MHz": 0.245, "highest_NQR_line_MHz": 0.189}}}, "structure": {"cell": {"a": 7.242, "b": 19.869, "c": 7.246, "beta": 119.51}, "sites": [["Li", "4e", 0, 0.1315, 0.25], ["Sr", "4e", 0, 0.6262, 0.25], ["Sr", "4e", 0, 0.8745, 0.25], ["Al", "4e", 0, 0.3669, 0.25], ["C", "8f", 0.1253, 0.2511, 0.1241], ["C", "8f", 0.233, 0.4774, 0.4813], ["N", "8f", 0.1203, 0.3136, 0.1287], ["N", "8f", 0.134, 0.1907, 0.1157], ["N", "8f", 0.219, 0.4145, 0.4678], ["N", "8f", 0.2514, 0.4626, -0.0009]], "relaxed_in": "r²SCAN", "starting_structure": "a calculated one from the Materials Cloud three-dimensional crystals database, as copied in the data set Massive Atomic Diversity"}, "ground_state": {"method": "r²SCAN", "program": "dft", "energy_above_hull_meV_per_atom": 7, "magnetic_order": "none"}, "notes_on_the_results": {"notes": ["By Löwdin's projections, Al's p orbital along the axis of Vzz holds 0.45 electrons, and the two across it 0.40 each on average. These counts move charge from anions to cations, so they compare only between sites with like neighbours, and to about 0.03 electron. In our tests an imbalance of under 0.2 electron followed the gradient poorly.", "Where the asymmetry is near 1, Vzz's sign and axis say little."]}, "run_times": {"this_property": ["r²SCAN single point with electric field gradients (32 atoms, 90 k-points): 11 s on 16 vCPUs (AMD EPYC).", "r²SCAN single point (32 atoms, 90 k-points): 18 s on 16 vCPUs (AMD EPYC).", "Together these used 7.7 vCPU-minutes."]}}